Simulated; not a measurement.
{"property": "core-level binding energies and their shifts (XPS)", "surface": "bare CoSi₂(111), ending in a Si–Co–Si trilayer", "species": "Zr(NMe2)4 (tetrakis(dimethylamido)zirconium), adsorbed whole. 3 of its N are each bonded to 1 Si of the surface; its Zr is bonded to 3 Co of the surface.", "structure_from": "r²SCAN+rVV10 in our DFT code relaxed it, after a search with a learned potential. It's the lowest structure found in which the adsorbate stays whole, and its reactions, which may lead lower, weren't searched for. In that functional it lies at -4.20 eV from the clean slab and the free adsorbate.", "series": ["Core levels after adsorption of compounds of Zr on bare CoSi₂(111), ending in a Si–Co–Si trilayer, changing the ligands", "Core levels after adsorption of the compounds M(NMe2)4 on bare CoSi₂(111), ending in a Si–Co–Si trilayer, changing the central atom M", "Core levels after adsorption of Zr(NMe2)4 on bare silicides and aluminides, changing the compound"], "slab": "The slab was cut from the bulk crystal, with 3 Si–Co–Si trilayers. The lowest is held at the bulk's places. Here its cell has 54 Si, 27 Co, Zr, 8 C, 4 N and 24 H in all, on 1.10 nm², which makes 0.91 of the added species per nm².", "definition": "A binding energy is the energy that takes one electron out of that atom's core shell, with the other electrons relaxed and the nuclei held, as in the main line of an X-ray photoelectron spectrum (XPS). It counts from the Fermi level. For a shift from a gas, the clean face's work function is added. A shift is this line less the other, so that a positive one is a higher binding energy. Its initial-state part is the change in the depth of the shell's Kohn–Sham level without a hole, and its final-state part is the rest, which is negative where the hole is better screened. Satellites, multiplets and vibrations are left out.", "method": "Plane-wave PAW DFT in VASP 6.6.1, in r²SCAN, RPBE and PBEsol, all on that one structure, with a cutoff of 450 eV, real-space projectors, Gaussian smearing of 0.15 eV, a shifted 3×3 mesh, and the Coulomb kernel cut off across the vacuum. The PAW files are Si_GW, Co, Zr_sv, C, N_GW and H. Each energy is the difference of two self-consistent total energies, with and without the hole (ΔSCF). The hole is spherical and has no spin, and the rest of the core is frozen. The runs have no spin. The electron goes to the Fermi level. Our own classical correction, for a charge and its mirror image with the calculated dipole, takes out the repulsion of the hole's periodic images. Charges are Bader's, from critic2, and count the hole's own. They're only a rough guide to a shift, since a hole makes its atom's basin swell, and the border between two atoms of one element moves easily. So a species' gain of Bader electrons overstates what the hole draws from the slab, most of all where its atom is bonded to the surface. A bond here is a distance within about 0.4 Å of the sum of two covalent radii.", "scale": "The calculation gives only differences, so each functional is made to match one measured line of each element, which no shift depends on: Zr 3d5/2 at 178.8 eV from the Fermi level in zirconium (as given by the X-Ray Data Booklet); N 1s at 405.52 eV in NH3 gas (as given by Jana and Herbert, 2023); C 1s at 290.84 eV in CH4 gas (as given by Wang and Chong, 2025); Co 2p3/2 at 778.06 eV from the Fermi level in CoTe₂ (as given by Shelke et al., 2025); Si 2p3/2 at 107.1 eV in SiH4 gas (our estimate from the 107.3 eV that Ozaki et al., 2016 give for Si 2p, which we take for the doublet's centre).", "known_errors": "Our lab check was on faces of metals, clean and with atoms or small molecules. r²SCAN missed 19 measured shifts of the substrate's own top atoms by 0.07 eV on average, or 20% of their mean size (RPBE by 0.06 eV and PBEsol by 0.06 eV), and by 0.1 at most, and had the right sign in 15 of the 15 of 0.2 eV or more. It missed 34 binding energies by 0.20 eV on average, or 0.05% (RPBE by 0.26 eV and PBEsol by 0.27 eV), and by 0.7 at most. In a change of those from one species or surface to another it missed by 0.29 eV, or 23% of the changes' mean size. That met our own marks. It had no case like this one, with such a species on this sort of substrate, so these values' errors may be larger. A transition metal's own line in a compound is less sure: r²SCAN missed 6 measured shifts of Ti, Cr, Fe and Co between gases by 0.45 eV on average, or 18% (HSE06 by 0.30 eV). The scale of Zr and Co is set in a metallic crystal, and carries over to other materials less well. On such scales r²SCAN's binding energies of gases were off from measurements by -0.1 to +0.1 eV for Sn, -1.2 to -0.3 eV for Ti, -1.1 to -0.3 eV for Cr, +0.3 to +0.4 eV for Fe and +0.2 to +0.9 eV for Co (at most 0.3%), and no other element was tested. A distance between such a line and another element's has that error too, and shifts between like compounds should be surer. On the molecules by which we chose the PAW files, r²SCAN's shifts differed on average from those of all-electron PySCF, whose whole core relaxes, by 0.05 eV for Zr (2%; 4 molecules; 0.05 eV in the final-state part alone), 0.04 eV for N (1%; 8 molecules; 0.02 eV in the final-state part alone), 0.05 eV for C (1%; 10 molecules; 0.03 eV in the final-state part alone), 0.04 eV for Co (5%; 2 molecules; 0.17 eV in the final-state part alone) and 0.18 eV for Si (7%; 6 molecules; 0.11 eV in the final-state part alone). In tests on Al, Cu or Ru, a line moved by 0.02 eV on average and 0.07 at most with the holes twice as far apart, at the same coverage (6 holes, in PBEsol); by 0.01 eV on average and 0.02 at most with a finer k-mesh (6 holes, in PBEsol); by 0.04 eV on average and 0.14 at most with a cutoff of 600 eV and exact projectors (6 holes, in r²SCAN). At the top of a tall species the holes' distance moved one by 0.11 eV. No thicker slab of a metal was tested. No shift of a surface species from a free molecule was checked against measurements, and such a one also has the error of the face's vacuum level. The lines are for this coverage, and include the field of the species in the other cells. In three PBEsol tests outside metals, a quarter of the coverage moved a line by 0.14 to 0.37 eV, or 14 to 27% of the species' change to the vacuum level. A line also depends on its structure: bonds 0.02 Å shorter moved one molecule's Hf 4f by 0.22 eV.", "substrate": {"about": "Its own lines are of a hole in a supercell of 81 atoms of the bulk crystal, at the slab's calculated lattice. The scales' crystals have lattices of their own, so even a pure metal's line can differ a little from the one that sets its scale.", "binding_energy_eV": {"Co 2p3/2": {"r²SCAN": 778.54, "RPBE": 778.61, "PBEsol": 778.59}, "Si 2p3/2": {"r²SCAN": 99.39, "RPBE": 99.5, "PBEsol": 99.58}}, "clean_face's_work_function_eV": {"r²SCAN": 5.29, "RPBE": 5.06, "PBEsol": 5.2}, "work_function_with_the_species_in_r²SCAN_eV": 3.3}, "lines": [{"line": "Zr 3d5/2", "atom": "Zr1", "which_is": "Zr in Zr(NMe2)4, bonded to 4 N, and to 3 Co of the surface", "atoms_like_it_with_itself": 1, "bond_lengths_ang": {"N": [2.09, 2.32, 2.32, 2.33], "surface Co": [3.2, 3.26, 3.26]}, "height_over_the_clean_face's_outermost_heavy_atom_ang": 1.8, "binding_energy_eV": {"r²SCAN": 180.5, "RPBE": 180.37, "PBEsol": 180.3}, "shifts": [{"from": "free Zr(NMe2)4's Zr bonded to 4 N", "eV": {"r²SCAN": 0.57, "RPBE": 0.4, "PBEsol": 0.57}, "initial-state_part_in_r²SCAN_eV": 3.17, "final-state_part_in_r²SCAN_eV": -2.6}], "in_r²SCAN": {"bader_charge_without_and_with_the_hole_e": [2.12, 1.78], "species'_gain_of_bader_electrons_with_the_hole": 1.12, "correction_for_the_hole's_images_already_included_eV": 0.0}}, {"line": "N 1s", "atom": "N2", "which_is": "N in Zr(NMe2)4, bonded to 2 C and Zr, and to Si of the surface", "atoms_like_it_with_itself": 3, "bond_lengths_ang": {"C": [1.47, 1.47], "Zr": [2.32], "surface Si": [1.86]}, "height_over_the_clean_face's_outermost_heavy_atom_ang": 1.9, "binding_energy_eV": {"r²SCAN": 398.86, "RPBE": 398.9, "PBEsol": 399.06}, "shifts": [{"from": "free Zr(NMe2)4's N bonded to 2 C and Zr", "eV": {"r²SCAN": 1.31, "RPBE": 1.17, "PBEsol": 1.24}, "initial-state_part_in_r²SCAN_eV": 3.38, "final-state_part_in_r²SCAN_eV": -2.07}], "in_r²SCAN": {"bader_charge_without_and_with_the_hole_e": [-1.5, -1.33], "species'_gain_of_bader_electrons_with_the_hole": 0.54, "correction_for_the_hole's_images_already_included_eV": -0.02}}, {"line": "C 1s", "atom": "C3", "which_is": "C in Zr(NMe2)4, bonded to 3 H and N", "atoms_like_it_with_itself": 8, "bond_lengths_ang": {"H": [1.09, 1.09, 1.09], "N": [1.48]}, "height_over_the_clean_face's_outermost_heavy_atom_ang": 2.5, "binding_energy_eV": {"r²SCAN": 285.42, "RPBE": 285.42, "PBEsol": 285.41}, "shifts": [{"from": "free Zr(NMe2)4's C bonded to 3 H and N (the mean of 8 such atoms, at 290.89 eV in r²SCAN, which lie from 290.81 to 290.98)", "eV": {"r²SCAN": -0.18, "RPBE": -0.34, "PBEsol": -0.26}, "initial-state_part_in_r²SCAN_eV": 1.89, "final-state_part_in_r²SCAN_eV": -2.07}], "in_r²SCAN": {"bader_charge_without_and_with_the_hole_e": [0.31, -0.81], "species'_gain_of_bader_electrons_with_the_hole": 0.52, "range_of_the_like_atoms'_initial-state_shifts_from_this_one_eV": [-0.01, 0.21], "correction_for_the_hole's_images_already_included_eV": -0.03}}, {"line": "N 1s", "atom": "N4", "which_is": "N in Zr(NMe2)4, bonded to 2 C and Zr", "atoms_like_it_with_itself": 1, "bond_lengths_ang": {"C": [1.45, 1.45], "Zr": [2.09]}, "height_over_the_clean_face's_outermost_heavy_atom_ang": 3.9, "doubt": "With a hole in every cell the work function is under 2 eV, so the species probably draws too many electrons. In one such test, putting the holes twice as far apart cut those by 30%, and the line by 0.11 eV.", "binding_energy_eV": {"r²SCAN": 398.05, "RPBE": 398.07, "PBEsol": 398.26}, "shifts": [{"from": "free Zr(NMe2)4's N bonded to 2 C and Zr", "eV": {"r²SCAN": 0.5, "RPBE": 0.34, "PBEsol": 0.45}, "initial-state_part_in_r²SCAN_eV": 2.16, "final-state_part_in_r²SCAN_eV": -1.66}], "in_r²SCAN": {"bader_charge_without_and_with_the_hole_e": [-1.28, -1.19], "species'_gain_of_bader_electrons_with_the_hole": 0.7, "correction_for_the_hole's_images_already_included_eV": -0.14}}, {"line": "Co 2p3/2", "atom": "Co5", "which_is": "surface Co bonded to 7 Si, and to Zr of the species", "atoms_like_it_with_itself": 3, "bond_lengths_ang": {"Si": "2.26 to 2.33", "species Zr": [3.26]}, "height_over_the_clean_face's_outermost_heavy_atom_ang": -0.6, "binding_energy_eV": {"r²SCAN": 778.38, "RPBE": 778.45, "PBEsol": 778.44}, "shifts": [{"from": "the substrate's own line", "eV": {"r²SCAN": -0.16, "RPBE": -0.16, "PBEsol": -0.15}, "initial-state_part_in_r²SCAN_eV": -0.07, "final-state_part_in_r²SCAN_eV": -0.09}], "in_r²SCAN": {"bader_charge_without_and_with_the_hole_e": [-1.16, -0.87], "correction_for_the_hole's_images_already_included_eV": 0.0}}, {"line": "Si 2p3/2", "atom": "Si6", "which_is": "surface Si bonded to 3 Co and 2 Si, and to N of the species", "atoms_like_it_with_itself": 3, "bond_lengths_ang": {"Co": [2.26, 2.28, 2.3], "Si": [2.58, 2.6], "species N": [1.86]}, "height_over_the_clean_face's_outermost_heavy_atom_ang": 0.1, "binding_energy_eV": {"r²SCAN": 99.36, "RPBE": 99.46, "PBEsol": 99.54}, "shifts": [{"from": "the substrate's own line", "eV": {"r²SCAN": -0.03, "RPBE": -0.03, "PBEsol": -0.04}, "initial-state_part_in_r²SCAN_eV": -0.07, "final-state_part_in_r²SCAN_eV": 0.04}], "in_r²SCAN": {"bader_charge_without_and_with_the_hole_e": [0.92, 0.07], "correction_for_the_hole's_images_already_included_eV": 0.0}}], "agreement_of_the_functionals": {"shifts_whose_sign_they_agree_on": 5, "shifts_whose_sign_they_disagree_on": 0, "other_shifts_within_0.1_eV_of_zero_in_one_or_more": 1, "their_mean_span": "0.11 eV, or 23% of the shifts' mean size"}, "clean_face's_top_atoms'_binding_energies_in_r²SCAN_eV": ["Si bonded to 3 Co and 3 Si, 0.0 Å deep: 98.54", "Co bonded to 7 Si, 0.7 Å deep: 778.24", "Si bonded to 4 Co and 3 Si, 1.4 Å deep: 99.23", "Si bonded to 4 Co, 2.9 Å deep: 99.33"], "structure": {"about": "In Å, with z along the outward normal. The atoms with lines are numbered, and the rest of the species and the slab's nearest atoms follow.", "cell_ang": [[11.259, 0.0, 0.0], [-5.629, 9.75, 0.0], [0.0, 0.0, 24.0]], "atoms": ["Zr1 0.00 0.00 0.00", "N2 2.04 1.11 0.09", "C3 1.20 -2.96 0.66", "N4 0.00 -0.06 2.09", "Co5 1.82 -1.08 -2.48", "Si6 -1.97 1.09 -1.77", "C 3.02 0.25 0.76", "C 2.18 2.47 0.66", "H 4.04 0.62 0.57", "H 2.83 0.23 1.83", "H 2.97 -0.77 0.36", "H 2.09 2.44 1.74", "H 1.43 3.14 0.24", "H 3.17 2.86 0.40", "C -3.03 0.25 0.76", "N -2.04 1.11 0.09", "C -2.17 2.47 0.66", "H -2.99 -0.75 0.35", "H -2.82 0.22 1.83", "H -4.04 0.64 0.59", "H -2.09 2.44 1.74", "H -3.16 2.87 0.40", "H -1.41 3.14 0.24", "N 0.00 -2.33 0.09", "C -1.21 -2.95 0.66", "H 2.07 -2.72 0.05", "H 1.08 -4.05 0.66", "H 1.39 -2.62 1.68", "H -2.08 -2.69 0.06", "H -1.11 -4.03 0.65", "H -1.39 -2.61 1.68", "C 0.00 -1.01 3.19", "C 0.00 1.27 2.68", "H 0.00 -2.04 2.85", "H 0.89 -0.87 3.83", "H -0.88 -0.87 3.83", "H 0.00 2.05 1.92", "H -0.88 1.43 3.32", "H 0.89 1.42 3.32", "Si 1.97 1.09 -1.77", "Si 0.00 -2.26 -1.78", "Si 0.00 -0.02 -3.31", "Co -3.77 2.15 -2.63", "Co -1.82 -1.08 -2.48", "Co 0.00 2.07 -2.44", "Si 1.88 -3.24 -3.28", "Si 3.73 -0.04 -3.28", "Si 3.76 -2.19 -1.91", "Si 1.87 -1.10 -4.81", "Si -3.73 -0.04 -3.28", "Si -1.84 3.21 -3.27", "Si -9.39 7.56 -1.91", "Si 0.00 4.31 -1.87", "Si -3.76 4.31 -1.99", "Si -7.50 4.31 -1.99", "Si -5.63 1.08 -1.97", "Co -7.49 2.15 -2.63", "Co -5.63 5.39 -2.62", "Si -7.51 6.51 -3.28", "Co -1.88 5.39 -2.52", "Co -9.38 5.39 -2.52", "Si -9.42 3.21 -3.27"]}, "run_times": ["the ground state of a slab in VASP, in PBEsol and then RPBE and then r²SCAN (118 atoms): 1,852 s on 16 vCPUs (AMD EPYC).", "a core hole of a slab in VASP, in PBEsol and then RPBE and then r²SCAN, 6 runs (118 atoms): 1,993 to 3,916 s each on 16 vCPUs (AMD EPYC, Intel Xeon)."]}